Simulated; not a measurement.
{"formula": "BiCu3Mn4O12", "space_group": "Im-3", "property": "relaxed structure and formation energy", "method": {"name": "r²SCAN+U (U = 3 eV on Cu and 1.7 eV on Mn)", "program": "dft", "known_error": "On oxides, oxysalts and halides of mono- and divalent Cu in our tests, each left out of the fit of its elements' energies, it missed measured formation enthalpies by 0.02 eV per atom on average. Its competing phases and elements may have used any of our builds. Put on one zero, their energies agreed within 0.13 meV per atom in nine of ten, but about one magnetic run in fifty ended in another state."}, "notes": ["The values with spin–orbit coupling rest on a further run, with no atom moved and the spins started along c. All the others leave it out. In our tests on four compounds of Pb, formation energies lay 0.12 eV per atom below measured enthalpies on average without the coupling, and 0.03 below with it.", "The hull is built from a list of measured and predicted phases of these elements, in the same method. Most of those were relaxed by a learned potential and then loosely by DFT, which in a few left the potential's cell as it was.", "The energies of the metals with a U, and of O₂, F₂ and Cl₂, each have a shift that is fitted to measured formation enthalpies.", "The states at the Fermi level are averaged over about 0.1 eV.", "The formation energy is relative to rhombohedral Bi, Cu's fitted energy, Mn's fitted energy and O₂'s fitted energy.", "Our list of phases has no other structure of this formula, so none was compared.", "The relaxed crystal is itself among the listed phases, one from the Materials Project.", "r²SCAN+U can choose the wrong magnetic order, or give one to a crystal that really has none."], "caution": "Some of these results are doubtful; see the notes after them.", "structure": {"cell": {"a": 7.303}, "sites": [["Bi", "2a", 0, 0, 0], ["Cu", "6b", 0, 0.5, 0.5], ["Mn", "8c", 0.25, 0.25, 0.25], ["O", "24g", 0, 0.1812, 0.3014]], "relaxed_in": "r²SCAN+U (U = 3 eV on Cu and 1.7 eV on Mn)", "before_relaxation": {"source": "a calculated one from the Materials Project", "space_group": "C2/m", "cell": {"a": 10.551, "b": 7.357, "c": 7.286, "beta": 132.85}, "sites": [["Bi", "2a", 0, 0, 0], ["Cu", "2b", 0, 0.5, 0], ["Cu", "2c", 0, 0, 0.5], ["Cu", "2d", 0, 0.5, 0.5], ["Mn", "4e", 0.25, 0.25, 0], ["Mn", "4f", 0.25, 0.25, 0.5], ["O", "4i", 0.1659, 0, 0.8617], ["O", "4i", 0.1712, 0, 0.4755], ["O", "8j", 0.0153, 0.3132, 0.8419], ["O", "8j", 0.196, 0.324, 0.6981]]}}, "values": {"formation_energy_eV_per_atom": -1.503, "energy_above_hull_meV_per_atom": 17, "band_gap_eV": 0.0, "states_at_fermi_level_per_eV_per_atom": 0.14, "unenhanced_sommerfeld_coefficient_mJ_per_K2_per_mol_of_atoms": 0.33, "density_g_per_cm3": 6.92, "volume_Å3_per_atom": 9.74, "magnetic_order": "ferrimagnetic", "kind_of_order_is_decided_in_this_method": true, "net_moment_μB_per_formula_unit": 10.0, "formation_energy_with_spin_orbit_eV_per_atom": -1.476, "band_gap_with_spin_orbit_eV": 0.0, "states_at_fermi_level_with_spin_orbit_per_eV_per_atom": 0.14, "dimensions_of_bonding": 3, "is_polar": false, "nearest_neighbours_Å": {"Mn–O": 1.93, "Cu–O": 1.96, "Bi–O": 2.57}, "neighbours": {"Bi": "12 O at 2.57 Å [BiO₁₂ icosahedron]", "Cu": "8 O (4 at 1.96 and 4 at 2.74 Å) [CuO₄ square, angles 85 to 95°; 4 more O at 3.20 Å]", "Mn": "6 O at 1.93 Å [MnO₆ octahedron]", "O": "2 Mn at 1.93 Å, 2 Cu at 1.96 and 2.74 Å and 1 Bi at 2.57 Å"}, "shortest_distances_of_other_pairs_Å": {"Bi–Mn": 3.16, "Cu–Mn": 3.16, "Bi–Cu": 3.65, "Cu–Cu": 3.65, "Mn–Mn": 3.65}, "lowest_mixture_of_other_formulas": [{"formula": "BiMn2O5", "space_group": "Pbam", "share_of_atoms": 0.4, "formation_energy_eV_per_atom": -1.814, "structure_is_from": "the Materials Project"}, {"formula": "CuO", "space_group": "C2/c", "share_of_atoms": 0.3, "formation_energy_eV_per_atom": -0.813, "structure_is_from": "the Materials Project"}, {"formula": "MnO2", "space_group": "P4_2/mnm", "share_of_atoms": 0.3, "formation_energy_eV_per_atom": -1.836, "structure_is_from": "the Materials Project"}], "energy_above_that_mixture_meV_per_atom": 17}, "notes_on_the_results": {"notes": ["DFT reaches this structure both by itself and after a learned potential has taken the relaxation's first steps. No distortion of lower symmetry was looked for, except any that an order of spins or orbitals brings, so the crystal may be unstable against one.", "The crystal's relaxation began in space group C2/m with 20 atoms in the primitive cell, and ended within 0.03 Å of the higher symmetry of space group Im-3.", "Through its 12 O, Bi shares faces with 8 Mn, edges with 6 Cu, and corners with 12 Cu. Through its 8 O, Cu shares edges with 2 Bi, 4 Cu and 8 Mn, and corners with 4 Bi. Through its 6 O, Mn shares faces with 2 Bi, edges with 6 Cu, and corners with 6 Mn (Mn–O–Mn 142°).", "Occupations of the d shells' natural orbitals, out of 1 for each spin, with U = 3 eV on Cu and 1.7 eV on Mn: Cu, majority 1.00 × 3, 0.99 × 2 and minority 1.00, 0.99 × 2, 0.98, 0.37; Mn, majority 1.00, 0.99 × 2, 0.57 × 2 and minority 0.27 × 2, 0.12, 0.11 × 2.", "The electrons with a U may settle in several states, and this is the lowest that a search found in this cell.", "The crystal comes out as a metal with its U, which suits insulators: a U favours moments, and an order of charges or orbitals that would open a gap can be missed."]}, "run_times": {"relaxation_and_ground_state": ["The learned potential PET-OMat, first guess at the structure, which DFT may not use (20 atoms): 8 s on 4 vCPUs (AMD EPYC).", "r²SCAN+U single point, 19 runs (20 atoms): from 15 s (3×3×3 k-mesh, spin-polarised, light settings) to 52 s (45 k-points, spin-polarised) on 4 vCPUs (Intel Xeon), summing to 12 min.", "r²SCAN+U single point, 20 runs (spin-polarised, light settings): from 8 s (20 atoms, 5×5×5 k-mesh) to 65 s (40 atoms, 96 k-points) on 16 vCPUs, summing to 7.5 min.", "r²SCAN+U search for the lowest filling of the orbitals, 3 runs (20 atoms, 16 k-points, spin-polarised, light settings): 30 s to 2.0 min each on 4 vCPUs (Intel Xeon), summing to 4.0 min.", "r²SCAN+U relaxation, 6 runs (20 atoms, spin-polarised): from 44 s (192 k-points, 8 steps) to 82 s (72 k-points, 8 steps) on 16 vCPUs (Intel Xeon), summing to 7.1 min.", "r²SCAN+U single point with band energies, 3 runs (20 atoms, 500 k-points, spin-polarised): from 14 s (bands at 14 k-points) to 69 s (bands at 228 k-points) on 16 vCPUs, summing to 98 s.", "r²SCAN+U single point with density of states (20 atoms, 108 k-points, 864-point k-mesh for the density of states, spin-polarised): 13 s on 16 vCPUs (AMD EPYC).", "r²SCAN+U+SOC single point with density of states (20 atoms, 108 k-points, 864-point k-mesh for the density of states): 40 s on 16 vCPUs (AMD EPYC).", "Together these used 5.6 vCPU-hours."]}}